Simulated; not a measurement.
{"formula": "Cs2NbF7", "space_group": "C2/c", "property": "electric field gradients and quadrupole couplings", "method": {"name": "r²SCAN", "program": "dft", "known_error": "In our tests on 74 crystals, 83 quadrupole couplings of various elements lay typically 10% from the measured ones, and within 25% four times in five, though small ones can be far off."}, "notes": ["The gradients are for atoms at rest. Vzz is the tensor's principal value of largest size. A coupling is the size of eQVzz/h, for the isotope's tabulated quadrupole moment Q (Stone, IAEA, INDC(NDS)-0833, 2021). A site's number counts its element's sites in the structure's order.", "The remaining notes are on the crystal's structure and ground state.", "The gap of a halide in r²SCAN is typically 25 to 35% too narrow, by our tests."], "caution": "Some of these results are doubtful; see the notes after them.", "values": {"sites": {"Cs": {"Vzz_1e21_V_per_m2": 6.86, "asymmetry": 0.68, "isotope": "133Cs", "quadrupole_coupling_size_MHz": 0.569, "highest_NQR_line_MHz": 0.116}, "Nb": {"Vzz_1e21_V_per_m2": -7.72, "asymmetry": 0.9, "Vzz_axis": "at 44° to its shortest bond (to F)", "isotope": "93Nb", "quadrupole_coupling_size_MHz": 59.7, "highest_NQR_line_MHz": 9.27}, "F1": {"Vzz_1e21_V_per_m2": 9.17, "asymmetry": 0.16}, "F2": {"Vzz_1e21_V_per_m2": 8.13, "asymmetry": 0.59}, "F3": {"Vzz_1e21_V_per_m2": 9.11, "asymmetry": 0.43}, "F4": {"Vzz_1e21_V_per_m2": 7.43, "asymmetry": 0.43}}}, "structure": {"cell": {"a": 15.099, "b": 6.98, "c": 9.544, "beta": 131.87}, "sites": [["Cs", "8f", 0.171, 0.0245, 0.2412], ["Nb", "4e", 0, 0.5551, 0.25], ["F", "4e", 0, 0.8454, 0.25], ["F", "8f", 0.0707, 0.3743, 1.0031], ["F", "8f", 0.0982, 0.3289, 0.3985], ["F", "8f", 0.1494, 0.3892, 0.8116]], "relaxed_in": "r²SCAN", "starting_structure": "a calculated one from the Alexandria database"}, "ground_state": {"method": "r²SCAN", "program": "dft", "energy_above_hull_meV_per_atom": 21, "magnetic_order": "none"}, "notes_on_the_results": {"notes": ["By Löwdin's projections, Nb's d orbitals hold 2.64 electrons, and dxy + dx²−y² − (dxz + dyz)/2 − dz² is −0.04, with z along the axis of Vzz. These counts move charge from anions to cations, so they compare only between sites with like neighbours, and to about 0.03 electron. A positive imbalance makes Vzz more positive, but uneven p orbitals, which aren't counted, often outweigh it.", "Where the asymmetry is near 1, Vzz's sign and axis say little.", "The remaining notes are on the crystal's structure and ground state.", "The crystal lies 21 meV per atom above another structure of this formula, one built by analogy with a form of K₂NbF₇, in space group P2_1/c."]}, "run_times": {"this_property": ["r²SCAN single point with electric field gradients (20 atoms, 120 k-points): 16 s on 16 vCPUs (Intel Xeon).", "r²SCAN single point (20 atoms, 120 k-points): 26 s on 16 vCPUs (Intel Xeon).", "Together these used 11 vCPU-minutes."]}}